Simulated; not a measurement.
{"formula": "Rb2NbSe2S", "space_group": "C2/m", "property": "orbital make-up of the electronic states", "method": {"name": "r²SCAN+rVV10, with Löwdin's projections of the states", "program": "our DFT code", "known_error": "In our tests on 61 crystals, our DFT code and VASP agreed within 0.05 eV on a centre and 1 point on a share nine times in ten, but another choice of orbitals often changes a share by 10 to 60% of itself, and typically moves a centre by 0.1 eV, or by 0.3 for an early metal's d and 0.7 for a metal's p."}, "notes": ["Our DFT code projects the states on free atoms' orbitals, made orthogonal by Löwdin's method, and our own script averages over energy, so counts and shares are approximate.", "A shell's centre is the mean energy of the middle 80% of its filled states, over all its element's atoms, and its marks are the means around their 10% and 90% points. Its count includes its share of the bonds, so a formally empty shell has one too.", "Energies are from the valence-band top, and states are counted down to −17 eV. A shell may have gaps between its marks, so its centre is a mean and needn't be a level. Weight in a distant band can pull a mark far out, and the centre too.", "The shares of the highest filled and the lowest empty state are means over any states that are degenerate with them. Those within 0.3 eV can differ, since a flatter band nearby can outweigh that state.", "The rest of the states lies in shells that aren't named, such as most elements' outer s, or in no orbital, as between the atoms. Most metals' empty p shells aren't projected on, so their neighbours' counts and shares take in part of that weight.", "These states are calculated without spin–orbit coupling, which would split Rb 4p and Se 4p."], "caution": "The crystal's structure or ground state is in some doubt; see the notes after the results.", "values": {"filled_shells": {"Rb 4p": {"electrons_per_atom": 6.0, "centre_eV": -11.3, "lower_mark_eV": -11.5, "upper_mark_eV": -11.1}, "Nb 4d": {"electrons_per_atom": 4.0, "centre_eV": null, "lower_mark_eV": null, "upper_mark_eV": -0.2}, "Se 4p": {"electrons_per_atom": 4.8, "centre_eV": -2.3, "lower_mark_eV": -3.3, "upper_mark_eV": -1.5}, "S 3p": {"electrons_per_atom": 4.6, "centre_eV": -3.49, "lower_mark_eV": -4.4, "upper_mark_eV": -1.8}}, "shares_within_0.3_eV_of_the_valence_band_top_percent": {"Nb 4d": 73, "Se 4p": 10, "S 3p": 8, "the rest": 9}, "shares_within_0.3_eV_of_the_conduction_band_bottom_percent": {"Nb 4d": 69, "Se 4p": 23, "the rest": 7}, "shares_of_the_highest_filled_state_percent": {"Nb 4d": 73, "S 3p": 9, "Se 4p": 9, "the rest": 9}, "shares_of_the_lowest_empty_state_percent": {"Nb 4d": 69, "Se 4p": 21, "the rest": 10}}, "structure": {"cell": {"a": 14.048, "b": 7.182, "c": 10.07, "beta": 126.86}, "sites": [["Rb", "4i", 0.0831, 0, 0.3522], ["Rb", "4i", 0.2908, 0, 0.1807], ["Nb", "4i", 0.3921, 0, 0.8324], ["Se", "4i", 0.1976, 0, 0.771], ["Se", "4i", 0.3946, 0, 0.5957], ["S", "4g", 0, 0.2384, 0]], "relaxed_in": "r²SCAN+rVV10", "starting_structure": "a calculated one from the Open Quantum Materials Database"}, "ground_state": {"method": "r²SCAN+rVV10", "program": "our DFT code", "energy_above_hull_meV_per_atom": 34, "magnetic_order": "none"}, "notes_on_the_results": {"notes": ["Part of Nb 4d lies far down, among the s bands, which pull its lower mark down to −7.7 eV, and can pull its centre too, which comes out at −2.91 eV, so neither is given as a value.", "The highest energy at which Rb 4p holds most of the states is −11.03 eV, and the next band begins 6.45 eV above that.", "The remaining notes are on the crystal's structure and ground state.", "At its size, the gap in r²SCAN+rVV10 is typically 20 to 40% too narrow, by our tests, and can be under half the real one."]}, "run_times": {"this_property": ["Our DFT code, r²SCAN+rVV10 single point with density of states (12 atoms, 4×4×4 k-mesh, 9×9×9 k-mesh for the density of states): 77 s on 16 vCPUs (Intel Xeon)."]}}